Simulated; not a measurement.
{"formula": "Y3Ni4Sn2", "space_group": "C2/m", "property": "Mössbauer parameters", "of": {"nucleus": "119Sn"}, "method": {"name": "r²SCAN", "program": "dft", "known_error": "In our tests its isomer shifts missed 27 measured ones by 0.12 mm/s on average, and its splittings were typically a quarter off, and too large for tin(II)."}, "notes": ["The parameters are for atoms at rest. Velocities are for the γ ray of 23.87 keV. The splitting has the sign of eQVzz, for the excited level's tabulated quadrupole moment Q of −132 mb (Stone, IAEA, INDC(NDS)-0833, 2021).", "The isomer shift is against CaSnO₃ or SnO₂, from the density at the nucleus by a straight line that is fitted to the measured shifts of 27 sites. How well it ranks similar crystals hasn't been tested.", "Spin–orbit coupling is left out, which can move the gradients at and beside Sn. In our tests it moved some heavy elements' by next to nothing, and Bi's in Bi₂Se₃ by over half."], "structure": {"cell": {"a": 9.851, "b": 4.242, "c": 8.378, "beta": 95.9}, "sites": [["Y", "2a", 0, 0, 0], ["Y", "4i", 0.3712, 0, 0.6172], ["Ni", "4i", 0.0764, 0, 0.6215], ["Ni", "4i", 0.2665, 0, 0.9172], ["Sn", "4i", 0.3274, 0, 0.2197]], "relaxed_in": "r²SCAN", "starting_structure": "a calculated one from the Alexandria database"}, "values": {"sites": {"Sn": {"isomer_shift_mm_per_s": 1.51, "quadrupole_splitting_mm_per_s": -0.77, "Vzz_1e21_V_per_m2": 9.1, "asymmetry": 0.32, "Vzz_axis": "at 70° to its shortest bond (to Ni)"}}}, "ground_state": {"method": "r²SCAN", "program": "dft", "energy_above_hull_meV_per_atom": 76, "magnetic_order": "none"}, "notes_on_the_results": {"notes": ["By Löwdin's projections, Sn's valence shell holds 1.35 s and 3.35 p electrons, of which the p orbital along the axis of Vzz holds 1.13 electrons, and the two across it 1.11 each on average. These counts move charge from anions to cations, so they compare only between sites with like neighbours, and to about 0.03 electron. In our tests an imbalance of under 0.2 electron followed the gradient poorly. In a few test crystals an s electron was worth about +3.6 mm/s of shift, and a p electron −0.4."]}, "run_times": {"this_property": ["r²SCAN single point with electric field gradients, 2 runs (9 atoms): 25 s (1,176 k-points) and 37 s (2,430 k-points) on 16 vCPUs (AMD EPYC).", "r²SCAN single point (9 atoms, 480 k-points): 25 s on 16 vCPUs (Intel Xeon).", "Together these used 23 vCPU-minutes."]}}